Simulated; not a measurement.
{"formula": "K3Nd2SmSe6", "space_group": "C2/m", "property": "band gap", "method": {"name": "HSE06, without phonons or spin–orbit coupling", "program": "our DFT code", "known_error": "In our tests on six semiconductors with 4f electrons in the core, HSE06's gap was narrower than the measured one, mostly an edge of absorption, by 0.35 eV on average and by up to 0.6."}, "notes": ["HSE06's band edges were sought on its k-mesh, at points where the ground state's bands lie at or near their edges, and where its own levels pointed to a narrower gap. So a place that symmetry doesn't fix is usually taken from those bands, and is only rough.", "Real 4f levels can lie within the gap, and absorb light below it.", "Coordinates of k are in the reciprocal axes of the conventional cell.", "The remaining notes are on the crystal's structure and ground state.", "Nd and Sm are calculated as trivalent, with their 4f electrons held in the core, so those moments and levels are left out. Their PAW files are pslibrary's, regenerated with an added f projector that was set by agreement with VASP.", "Sm's empty 4f level may really lie below the conduction band, and narrow the gap."], "structure": {"cell": {"a": 7.436, "b": 12.878, "c": 7.963, "beta": 108.14}, "sites": [["K", "2a", 0, 0, 0], ["K", "4g", 0, 0.3327, 0], ["Nd", "4h", 0, 0.1666, 0.5], ["Sm", "2d", 0, 0.5, 0.5], ["Se", "4i", 0.2412, 0, 0.7137], ["Se", "8j", 0.2363, 0.3349, 0.7135]], "relaxed_in": "r²SCAN+rVV10", "starting_structure": "a calculated one from the Alexandria database"}, "values": {"band_gap_eV": 2.63, "gap_type": "indirect", "valence_top_at": "Γ", "conduction_bottom_at": "zone-boundary point k = (0, 1, 0)", "least_direct_gap_eV": 3.07, "least_direct_gap_at": "near k = (0, 0.84, 0)"}, "ground_state": {"method": "r²SCAN+rVV10", "program": "our DFT code", "energy_above_hull_meV_per_atom": 0, "band_gap_eV": 2.16, "magnetic_order_without_4f_moments": "none"}, "run_times": {"this_property": ["Our DFT code, HSE06 single point with band energies (12 atoms, 3×3×3 k-mesh, bands at 7 k-points): 4.1 min on 16 vCPUs (Intel Xeon)."]}}